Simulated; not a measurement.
{"formula": "Rb3CuPd2F9", "space_group": "C2/m", "property": "Bader charges", "method": {"name": "r²SCAN+U (U = 3 eV on Cu), with Bader's analysis of the density", "program": "our DFT code", "known_error": "In our tests on over 100 crystals, our DFT code's and VASP's mean charges of an element differed by 0.01 e in the median, and by about 0.3 e at most, in perchlorates, where our DFT code's match a calculation with all the electrons."}, "notes": ["Sites are numbered by element in the order of the structure's list, and are given only where an element's atoms differ by 0.05 e or more.", "A Bader charge is not an oxidation state: in a salt it's usually smaller, and in an alloy it also counts how the atoms share the space.", "Our own script averages the atoms' charges, and gives any maximum of the density on a bond between two like atoms of a non-metal or metalloid to those atoms.", "The remaining notes are on the crystal's structure and ground state.", "r²SCAN+U can choose the wrong magnetic order, or give one to a crystal that really has none.", "Where Cu is beyond divalent, the gap and the moments can be false: r²SCAN with a U gave both to LaCuO₃, whose films are paramagnetic metals (Wang et al., arXiv:2504.07369, 2025).", "With a U, an order of the d orbitals can distort a crystal far more than it really does."], "caution": "The crystal's structure or ground state is in some doubt; see the notes after the results.", "values": {"mean_charges_e": {"Rb": 0.91, "Cu": 1.42, "Pd": 1.29, "F": -0.75}, "charges_of_unlike_sites_e": {"F1": -0.74, "F2": -0.72, "F3": -0.77, "F4": -0.75}, "mean_basin_volumes_Å3": {"Rb": 23.1, "Cu": 8.8, "Pd": 14.1, "F": 13.5}}, "structure": {"cell": {"a": 10.528, "b": 5.899, "c": 7.343, "beta": 92.18}, "sites": [["Rb", "2a", 0, 0, 0], ["Rb", "4i", 0.3305, 0, 0.6653], ["Cu", "2c", 0, 0, 0.5], ["Pd", "4i", 0.338, 0, 0.1729], ["F", "2b", 0, 0.5, 0], ["F", "4e", 0.25, 0.25, 0], ["F", "4i", 0.1744, 0, 0.3351], ["F", "8j", 0.0737, 0.2333, 0.6571]], "relaxed_in": "r²SCAN+U (U = 3 eV on Cu)", "starting_structure": "a calculated one from the Alexandria database"}, "ground_state": {"method": "r²SCAN+U", "program": "our DFT code", "energy_above_hull_meV_per_atom": 10, "magnetic_order": "antiferromagnetic"}, "notes_on_the_results": {"notes": ["The remaining notes are on the crystal's structure and ground state.", "The crystal's relaxation began in space group P-3m1 with 15 atoms in the primitive cell, and didn't keep that symmetry.", "The crystal has moments on Pd, which has no U, and in our tests on such compounds the gap in r²SCAN+U was typically a third of HSE06's."]}, "run_times": {"this_property": ["Our DFT code, r²SCAN+U single point with Bader charges (30 atoms, 98 k-points, spin-polarised): 64 s on 16 vCPUs (Intel Xeon)."]}}